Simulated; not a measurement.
{"formula": "La2Pd3PtZn4", "space_group": "P-4m2", "property": "orbital make-up of the electronic states", "method": {"name": "r²SCAN, with Löwdin's projections of the states", "program": "our DFT code", "known_error": "In our tests on 61 crystals, our DFT code and VASP agreed within 0.05 eV on a centre and 1 point on a share nine times in ten, but another choice of orbitals often changes a share by 10 to 60% of itself, and typically moves a centre by 0.1 eV, or by 0.3 for an early metal's d and 0.7 for a metal's p."}, "notes": ["Our DFT code projects the states on free atoms' orbitals, made orthogonal by Löwdin's method, and our own script averages over energy, so counts and shares are approximate.", "A shell's centre is the mean energy of the middle 80% of its filled states, over all its element's atoms, and its marks are the means around their 10% and 90% points. Its count includes its share of the bonds, so a formally empty shell has one too.", "In our tests against measurement (in arXiv:1505.05245 and arXiv:2007.11150), r²SCAN put the d states of Zn and Cd 1.6 to 3.2 eV too high.", "Energies are from the Fermi level, and states are counted down to −12 eV, or −17 for La 5d and Zn 3d. A shell may have gaps between its marks, so its centre is a mean and needn't be a level. Weight in a distant band can pull a mark far out, and the centre too.", "Densities of states are of both spins, and are converged to about 5%, except beside narrow peaks and in dips. Those at the Fermi level are averaged over about 0.1 eV, so beside a steep edge they take in its tail.", "The d shell of La is wide enough to take in part of the neighbours' states, so its weight in the filled states and at the Fermi level can be too high.", "The f shell of La is empty in the free atom, so its count is mixed in from other states, and its weight in the filled states and at the Fermi level depends much on the projection.", "These states are calculated without spin–orbit coupling, which would split Pt 5d."], "caution": "Some of these results are doubtful; see the notes after them.", "values": {"filled_shells": {"La 5d": {"electrons_per_atom": 2.2, "centre_eV": -2.59, "lower_mark_eV": -6.0, "upper_mark_eV": -0.2}, "La 4f": {"electrons_per_atom": 0.2, "centre_eV": -2.06, "lower_mark_eV": -4.9, "upper_mark_eV": -0.2}, "Pd 4d": {"electrons_per_atom": 9.5, "centre_eV": -3.29, "lower_mark_eV": -4.9, "upper_mark_eV": -2.3}, "Pt 5d": {"electrons_per_atom": 9.2, "centre_eV": -3.33, "lower_mark_eV": -5.3, "upper_mark_eV": -2.1}, "Zn 3d": {"electrons_per_atom": 10.0, "centre_eV": -7.37, "lower_mark_eV": -7.6, "upper_mark_eV": -6.9}}, "states_at_the_fermi_level_per_eV_per_atom": 0.48, "mean_states_per_eV_per_atom_in_ranges_from_the_fermi_level": {"−1.5 to 0 eV": 0.35, "−0.3 to 0 eV": 0.47, "0 to 0.3 eV": 0.54, "0 to 1.5 eV": 0.66}, "shares_at_the_fermi_level_percent": {"La 5d": 39, "Pd 4d": 10, "Pt 5d": 4, "La 4f": 4, "Zn 3d": 1, "the rest": 42}, "states_at_the_fermi_level_per_eV_per_atom_of_its_element": {"La 5d": 0.95, "La 4f": 0.097, "Pd 4d": 0.16, "Pt 5d": 0.2, "Zn 3d": 0.008}}, "structure": {"cell": {"a": 4.291, "c": 10.467}, "sites": [["La", "2g", 0, 0.5, 0.2428], ["Pd", "1a", 0, 0, 0], ["Pd", "2g", 0, 0.5, 0.6315], ["Pt", "1b", 0.5, 0.5, 0], ["Zn", "1c", 0.5, 0.5, 0.5], ["Zn", "1d", 0, 0, 0.5], ["Zn", "2g", 0, 0.5, 0.871]], "relaxed_in": "r²SCAN", "starting_structure": "a calculated one from the Alexandria database"}, "ground_state": {"method": "r²SCAN", "program": "our DFT code", "energy_above_hull_meV_per_atom": 45, "magnetic_order": "none"}, "notes_on_the_results": {"notes": ["Within 1.5 eV of the Fermi level the density of states, per eV and atom and averaged over about 0.1 eV, is highest (0.86) at +0.65 eV. Within 1.5 eV of the Fermi level it is lowest (0.25) at −0.70 eV.", "The rest of the states lies in shells that aren't named, such as most elements' outer s, or in no orbital, as between the atoms. At the Fermi level it is so large that the named shells are a poor description. Most metals' empty p shells aren't projected on, so their neighbours' counts and shares take in part of that weight."]}, "run_times": {"this_property": ["Our DFT code, r²SCAN single point with density of states (10 atoms, 256 k-points, 1,575-point k-mesh for the density of states): 27 s on 16 vCPUs (AMD EPYC)."]}}